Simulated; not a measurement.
{"step": "SiBr3N(CH3)2* → N(CH3)2* + SiBr3*", "face": "NbSi₂(10-12)", "about": "Part of a network of reactions for the thermal atomic layer deposition of NbSi2 on itself. The slab was cut from the crystal at rev-vdW-DF2's lattice (a = 4.810, c = 6.607 Å), and is 7.6 Å thick, with its lowest 52% of atoms held and Si outermost. In rev-vdW-DF2 it had the lowest surface energy, by only 1 to 3%, of 24 endings of 6 low-index faces that aren't polar, each in its smallest cell, at chemical potentials midway between those of the film's equilibria with its two neighbouring solids. In rev-vdW-DF2's tests of this slab with Cl, CO and an adatom, a finer k-mesh than the energies' moved an energy of adsorption by up to 0.006 eV (0.5%), a wider cell (where the site was the same) by 0.01 eV (1.0%), and more held layers by 0.03 eV (2.5%), where the percentages are of those energies' mean size.", "method": "Plane-wave PAW DFT in our DFT code. rev-vdW-DF2 made the structures and vibrations, from starts that learned potentials proposed, and r²SCAN+rVV10, optB88-vdW and RPBE are single points on those structures. optB88-vdW is close kin to rev-vdW-DF2, so their agreement shows little, and RPBE has no dispersion, so it binds large fragments too weakly. A star marks what is adsorbed. Each fragment is alone in its cell on a clean face, where a film that grows is crowded and rough. Energies are electronic, with no zero-point energy unless they say so. The slab is Nb27Si60, with its lowest 45 atoms held, in a cell of 1.53 nm² by 25 Å, with a dipole correction. Its k-mesh is 2×2 shifted for structures and 3×3 shifted for energies, which are extrapolated from a Gaussian smearing of 0.2 eV. Each energy had a search for lower electronic states. rev-vdW-DF2's also tested for a magnet, and the other methods have spin only where it found one. Wavenumbers are with the slab held still, so by the reduced mass the stretch of a bond to one of its atoms is too low, by up to about half where that atom is much the lighter. Reactants and products are each at their lowest found, and apart, from runs that aren't among those timed here. For a metal complex that any cycle doses, a whole silane, H2, O2, O3 and N2O, that is only among the forms in which it lands from the gas. Free molecules and solids were relaxed in rev-vdW-DF2 too, in cells and meshes of their own, and each method has one cutoff for them and the slab. Atoms count as bonded within 1.22 times the sum of their covalent radii plus 0.1 Å, and hollows of different stacking aren't told apart.", "search": "The learned potential PET-MAD began 18 scans and 40 guesses with the bonds half made, and refined the lowest, which it also tried at 24 other places. Another learned potential climbed from 32 copies of the lowest tops. DFT tried 2 of the lowest paths, and a lower one may exist. Moves between sites and conformers are taken to be faster than the step. One calculator jumped between all these structures, which is the likely cause of any warning on its trajectory's energy.", "known_errors": ["Against 15 barriers of small molecules on Ru, Rh, Ir and NiAl, derived from measurements (three are those of functionals that match molecular beams, one of them RPBE), the mean absolute error was 0.41 eV (46% of the mean size) in rev-vdW-DF2, 0.50 (55%) in r²SCAN+rVV10, 0.35 (39%) in optB88-vdW and 0.16 (18%) in RPBE. On average rev-vdW-DF2 put the 7 from the gas 0.56 eV (77%) too low, the 5 splittings on the surface 0.29 eV (31%) too low and the 3 recombinations 0.28 eV (22%) too high. In rev-vdW-DF2, 29 differences between them of over 0.2 eV (0.87 on average) were 58% off, and 86% had the right sign. So rev-vdW-DF2 missed our pass mark (0.2 eV and 25%, with differences under 50% off and 85% right in sign). RPBE met it. Trends between faces are barely tested. No measured case had a halogen, a precursor or a large ligand, or was on Mo or a silicide.", "A random 162 steps were searched again on PET-MAD alone, about three times as hard and from another seed. In rev-vdW-DF2 its top was over 0.1 eV lower (about 14% of a typical barrier) in 24, and that much higher in 11. Only 10 of the lower ones were converged saddles that lead to the products, and those were at most 0.5 eV lower.", "As a test of the program alone, VASP made r²SCAN+rVV10 single points on the same structures for 1099 steps of smaller fragments without spin. Its barriers differed from our DFT code's by a mean 0.004 eV (0.6% of their mean size), and by at most 0.03."], "outcome": "The top is a saddle that was converged on DFT's forces, with a negative curvature along its mode. DFT relaxations from its two sides gave the structures before and after it. Those could stop at 0.05 eV/Å, so either may be a shelf and no true minimum.", "top_above_the_reactants_eV": {"rev-vdW-DF2": 1.01, "r²SCAN+rVV10": 1.28, "optB88-vdW": 1.07, "RPBE": 1.34, "range": "0.33 eV, 28% of their mean size (0.27 eV without RPBE)"}, "top_above_the_free_molecule_eV": {"rev-vdW-DF2": 0.23, "r²SCAN+rVV10": 0.48, "optB88-vdW": 0.21, "RPBE": 1.89, "range": "1.68 eV, 239% of their mean size (0.27 eV without RPBE)", "signs": "agree"}, "reaction_energy_eV": {"rev-vdW-DF2": -1.2, "r²SCAN+rVV10": -1.11, "optB88-vdW": -1.1, "RPBE": -0.93, "range": "0.27 eV, 25% of their mean size (0.10 eV without RPBE)", "signs": "agree"}, "rates": {"about": "By transition-state theory, at kT/h over the highest in free energy of the top and the two sides, with no tunnelling, diffusion or count of equivalent paths. Where two fragments meet, a constant is per site, and is to be multiplied by both coverages. The adsorbate's atoms vibrate harmonically on a rigid slab, with imaginary modes and those under 50 cm⁻¹ raised to that, which understates the entropy of what is loosely bound.", "°C": [200, 300, 400], "forward": {"rev-vdW-DF2_zero_point_change_to_the_top_eV": -0.06, "rev-vdW-DF2_prefactor_over_the_top_at_300_°C_per_s": "4.5e+12", "log10_rate_constant_per_s": {"rev-vdW-DF2": [2.5, 4.3, 5.6], "r²SCAN+rVV10": [-0.4, 1.9, 3.6], "optB88-vdW": [1.8, 3.8, 5.1], "RPBE": [-1.0, 1.5, 3.2], "range": [3.5, 2.8, 2.4], "range_without_RPBE": [2.9, 2.4, 2.0]}}, "backward": {"rev-vdW-DF2_zero_point_change_to_the_top_eV": -0.04, "rev-vdW-DF2_prefactor_over_the_top_at_300_°C_per_s": "1.3e+13", "log10_rate_constant_per_s": {"rev-vdW-DF2": [-10.0, -5.9, -3.1], "r²SCAN+rVV10": [-12.0, -7.5, -4.4], "optB88-vdW": [-9.6, -5.6, -2.8], "RPBE": [-10.6, -6.5, -3.5], "range": [2.4, 1.9, 1.6], "range_without_RPBE": [2.4, 1.9, 1.6]}}, "from_the_gas": {"about": "Of an ideal gas that is trapped at every collision, and then either leaves or takes this step, on 15 sites a nm².", "collisions_per_site_and_s_at_10_Pa": [4600.0, 4200.0, 3800.0], "log10_chance_per_collision": {"rev-vdW-DF2": [-8.2, -7.6, -7.2], "r²SCAN+rVV10": [-10.9, -9.9, -9.1], "optB88-vdW": [-8.0, -7.5, -7.1], "RPBE": [-25.9, -22.3, -19.7], "range": [17.9, 14.8, 12.6], "range_without_RPBE": [2.9, 2.4, 2.0]}}}, "in_rev-vdW-DF2": {"apart": {"SiBr3N(CH3)2*": "Br to 1 Nb", "SiBr3*": "Si to 1 Nb; Br to 1 Nb", "N(CH3)2*": "N to 1 Nb and 1 Si"}, "along_the_path": {"before": {"eV_against_the_top_on_the_structures_mesh": -0.84, "parting_N5–Si10_Å": 1.7, "bonded": "Br to 1 Nb"}, "top": {"eV_against_the_top_on_the_structures_mesh": 0.0, "parting_N5–Si10_Å": 2.06, "bonded": "N to 1 Si; Br to 1 Nb and 1 Si; Br to 1 Nb"}, "after": {"eV_against_the_top_on_the_structures_mesh": -1.08, "parting_N5–Si10_Å": 4.12, "bonded": "N to 1 Nb and 1 Si; Br to 1 Nb and 1 Si; Br to 1 Nb"}}, "at_the_top": {"bonds_to_the_slab_Å": {"N5–Si(s)": [1.93], "Br11–Nb(s)": [2.84], "Br11–Si(s)": [2.85], "Br12–Nb(s)": [2.93]}, "own_bonds_Å": {"C1–N5": 1.5, "N5–C6": 1.5, "N5–Si10": 2.06, "Si10–Br11": 2.42, "Si10–Br12": 2.37, "Si10–Br13": 2.38}, "bader_charge_e": -0.84, "bader_charges_e": {"C1": 0.24, "N5": -1.39, "C6": 0.25, "Si10": 1.53, "Br11": -0.52, "Br12": -0.58, "Br13": -0.53}, "work_function_eV": {"clean": 4.98, "with_it": 4.82}, "d_band_centre_of_the_bonded_atoms_when_clean_eV": 0.62, "largest_move_of_a_slab_atom_Å": 0.22, "wavenumbers_cm-1": "89i 15i 39 43 52 66 84 94 115 117 125 170 216 226 241 254 286 303 321 364 436 842 984 1047 1077 1117 1189 1371 1394 1413 1419 1433 1440 2908 2923 2979 2995 3014 3019", "structure_Å": "C1 0.00 0.00 2.52; H2 -0.06 -0.02 3.62; H3 -0.14 -1.02 2.13; H4 0.99 0.37 2.22; N5 -1.07 0.90 1.99; C6 -0.79 2.30 2.45; H7 -0.83 2.33 3.56; H8 -1.54 2.99 2.04; H9 0.20 2.63 2.12; Si10 -2.73 0.36 3.09; Br11 -3.06 -1.77 2.00; Br12 -4.22 1.58 1.71; Br13 -4.09 0.39 5.04; Si(s) -1.21 0.69 0.07; Nb(s) -2.16 -1.68 -0.70; Si(s) -4.50 -2.96 -0.16; Nb(s) -3.54 1.24 -1.12"}}, "notes": ["SiBr3N(CH3)2* is taken as it lands from the gas, with no full bond from its Si to the slab. A form with one may be much lower, and may be the one in which it lands on another face.", "In RPBE the reactant lies above the free molecule at this structure, so that method's rates here mean little."], "run_times": ["a search for a fragment's poses with the learned potential PET-MAD (100 atoms): 460 s on 16 vCPUs (AMD EPYC).", "a search for a step's saddles with the learned potential PET-MAD (100 atoms): 1,644 s on 16 vCPUs (AMD EPYC).", "rev-vdW-DF2 search for a saddle and its ends in our DFT code, with the learned potential PET-MAD choosing the steps, 2 runs (100 atoms): 450 to 537 s each on 16 vCPUs (AMD EPYC).", "rev-vdW-DF2 relaxation of a slab in our DFT code (87 atoms): 33 s on 16 vCPUs (AMD EPYC).", "rev-vdW-DF2 single point on a slab in our DFT code, with a search for lower electronic states, 3 runs (87 to 100 atoms): 16 to 203 s each on 16 vCPUs (AMD EPYC).", "r²SCAN+rVV10 single point on a slab in our DFT code, with a search for lower electronic states, 2 runs (87 to 100 atoms): 89 to 141 s each on 16 vCPUs (AMD EPYC).", "optB88-vdW single point on a slab in our DFT code, with a search for lower electronic states, 2 runs (87 to 100 atoms): 46 to 48 s each on 16 vCPUs (AMD EPYC).", "RPBE single point on a slab in our DFT code, with a search for lower electronic states, 2 runs (87 to 100 atoms): 24 to 45 s each on 16 vCPUs (AMD EPYC).", "searches for saddles and their ends with a learned potential, and not DFT (100 atoms): 29 s on one shared H100.", "rev-vdW-DF2 force constants of an adsorbate by finite differences in our DFT code, 3 runs (100 atoms): 275 to 538 s each on 16 vCPUs (AMD EPYC)."]}